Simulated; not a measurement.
{"formula": "Na2DyPuO6", "space_group": "R3", "property": "magnetic ground state among collinear orders", "method": {"name": "r²SCAN", "program": "our DFT code", "known_error": "On compounds of Ce, Yb and the actinides in our tests, it told rightly whether a magnet has a net moment or is an antiferromagnet in 29 of 41, and gave moments to 30 of 43 that have no magnetic order."}, "notes": ["The moments are spins alone, and a site's is that within a sphere whose radius is about 0.4 of its atom's shortest bond.", "A label such as O1 counts that element's sites, in the structure's order.", "The values with spin–orbit coupling rest on a further run, with no atom moved and the spins started along c. All the others leave it out. That run, and the one without it on the same k-points, are VASP's in r²SCAN, since our DFT code can't add it with our PAW files that hold 4f electrons in the core. VASP's hold them there too. A small change in an actinide's spin doesn't show that the coupling matters little.", "Dy is calculated as trivalent, with its 4f electrons held in the core, so their moment and levels are left out. Its PAW file is pslibrary's, regenerated with an added f projector that was set by agreement with VASP.", "A partly filled 5f shell has several states in r²SCAN, and a calculation can end in one that is up to 0.1 eV per atom above the lowest, with another gap and another ranking of the magnetic orders.", "The moments on plutonium are the spins alone, without the orbital moment, which opposes the spin and is usually as large or larger. The real moments on plutonium, and their order, may be quite different, or they may vanish.", "r²SCAN puts the filled 5f levels of plutonium too high and the empty ones too low, so the real gap may be much wider than r²SCAN's, as it was by 1.5 to 2 eV in our tests of three dioxides.", "With spin–orbit coupling a gap in r²SCAN is usually too narrow, so it needn't be nearer the real one than the gap without.", "The ground state's values with spin–orbit coupling are our DFT code's without it, plus the changes that VASP finds in r²SCAN, since our DFT code can't add it with our PAW files that hold 4f electrons in the core."], "caution": "Some of these results are doubtful; see the notes after them.", "structure": {"cell": {"a": 5.74, "c": 14.467}, "sites": [["Na", "3a", 0, 0, 0], ["Na", "3a", 0, 0, 0.5015], ["Dy", "3a", 0, 0, 0.7326], ["Pu", "3a", 0, 0, 0.2299], ["O", "9b", 0.0162, 0.4138, 0.973], ["O", "9b", 0.0843, 0.7223, 0.8148]], "relaxed_in": "r²SCAN", "starting_structure": "a calculated one from the Alexandria database"}, "values": {"magnetic_order_without_4f_moments": "antiferromagnetic", "kind_of_order_is_decided_in_this_method": true, "net_moment_without_4f_moments_μB_per_formula_unit": 0.0, "site_moments_without_4f_moments_μB": {"Pu": [1.17, -1.17], "O1": [0.06, -0.06], "O2": [0.06, -0.06]}, "with_spin_orbit": {"sizes_of_spin_moments_without_4f_moments_μB": {"Pu": 1.09}}, "without_it_on_the_same_k_points": {"sizes_of_spin_moments_without_4f_moments_μB": {"Pu": 1.16}}, "list_of_orders": [{"order": "the ground state's order (spins opposed in none of the Pu–Pu pairs at 5.74 Å and all at 5.85 Å)", "energy_meV_per_magnetic_atom": -1.8}, {"order": "spins opposed in 2/3 of the Pu–Pu pairs at 5.74 Å and 1/3 at 5.85 Å", "energy_meV_per_magnetic_atom": -1.8}, {"order": "parallel spins", "energy_meV_per_magnetic_atom": 0}, {"order": "spins opposed in 2/3 of the Pu–Pu pairs at 5.74 Å and 2/3 at 5.85 Å", "energy_meV_per_magnetic_atom": 0.3}]}, "ground_state": {"method": "r²SCAN", "program": "our DFT code", "energy_above_hull_meV_per_atom": 35}, "notes_on_the_results": {"notes": ["By their coarse meshes of k-points, the list's energies can be several meV off.", "Spins are parallel out to 5.74 Å, and opposed in all of the Pu–Pu pairs at 5.85 Å and in all at 8.20 Å. The spins form alternating (001) layers, 4.8 Å apart.", "This is the lowest state found from five collinear starts. The list's distances and energies, per Pu, are from rougher runs with fewer k-points, on the structure relaxed from parallel spins. With the full k-points, and relaxed only where that promised a gain, this state lies 1.8 meV per Pu below parallel spins. Relaxing this order promised next to no gain, so its structure is the one to which the parallel start relaxed. The list leaves out the state without moments, which lies at +699.", "The ground state's band edges weren't searched for again with spin–orbit coupling, so its gap with that may be too wide."]}}